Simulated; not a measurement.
{"formula": "Li4Ca2MgSi2N6", "space_group": "C2/m", "property": "lattice thermal conductivity", "of": {"temperature_K": 300}, "method": {"name": "the phonons' Boltzmann equation with three-phonon, four-phonon and isotope scattering, and wave-like tunnelling between branches, on forces from r²SCAN", "program": "The DFT code, phono3py 4.13 and FourPhonon 1.3, with our own scripts for the force constants", "known_error": "In our test of r²SCAN near 300 K on 44 crystals that are bonded in three dimensions, it lay typically 13% above single crystals' measured values and 50% above polycrystals', and one in ten was off by a factor of 2."}, "notes": ["The crystal is taken as perfectly ordered, and any mixing of its elements on one kind of site, as in a solid solution, would usually lower the conductivity, and greatly if their masses differ widely.", "The conductivity is a mean over directions, for the perfect lattice as it is at 0 K, whether or not that survives to this temperature.", "The force constants were fitted to the forces in 92 randomly displaced supercells, with Born charges found by perturbation theory with r²SCAN.", "The strongest bonds set the cubic forces' share, which says little of a loosely held atom.", "The carriers' medians are weighted by the heat that each mode carries, and that of the free path needn't be the product of the other two. These medians follow whichever modes still carry the heat, so more scattering can raise them.", "Branches are counted from the lowest at each wavevector.", "The phonons' mesh has 490 wavevectors, and a listed mode's share of the heat is that of all its equivalent wavevectors together. The modes nearest Γ also stand for the longer waves that the mesh misses, so their shares, and those of the lowest frequencies, depend on the mesh.", "Tunnelling between branches is in the conductivity, and is left out of the shares of the heat and of the medians.", "Wavevectors q are in the reciprocal axes of the conventional cell.", "The remaining notes are on the crystal's structure and ground state.", "The gap in r²SCAN is typically 20 to 30% too narrow, by our tests."], "values": {"conductivity_W_per_m_K": 7.2, "conductivity_by_axis_W_per_m_K": {"a": 7.1, "b": 7.0, "c": 7.3}, "principal_conductivities_W_per_m_K": [5.7, 7.0, 9.1], "isotopically_pure_conductivity_W_per_m_K": 7.4, "conductivity_in_100_nm_grains_W_per_m_K": 5.5, "conductivity_by_axis_within_one_100_nm_grain_W_per_m_K": {"a": 5.4, "b": 5.0, "c": 5.8}, "frequency_below_which_heat_is_carried_in_100_nm_grains_cm-1": {"50%": 141, "90%": 327}, "percent_of_heat_by_the_lowest_three_branches_in_100_nm_grains": 57, "lattice_thermal_diffusivity_mm2_per_s": 2.7, "isochoric_heat_capacity_MJ_per_m3_K": 2.67, "heat_carriers": {"median_free_path_nm": 22, "median_speed_km_per_s": 5.2, "median_lifetime_ps": 3.7, "percent_of_heat_capacity_that_carries_half_the_heat": 0.98}, "frequency_below_which_heat_is_carried_cm-1": {"50%": 123, "90%": 281}, "percent_of_heat_by_frequency_cm-1": {"0 to 50": 9, "50 to 100": 28, "100 to 150": 28, "150 to 200": 17, "200 to 250": 6, "250 to 300": 3, "300 to 350": 3, "350 to 400": 3, "over 400": 3}, "percent_of_heat_by_branch": {"1": 11, "2": 33, "3": 19, "4": 17, "5": 3, "6": 2, "7 to 45": 15}, "modes_that_carry_the_most_heat": [{"branch": 2, "at": "q = (1/7, 1/5, 0)", "equivalent_wavevectors": 4, "frequency_cm-1": 71, "speed_km_per_s": 6.6, "lifetime_ps": 24, "percent_of_heat": 5.0}, {"branch": 3, "at": "q = (0, 1/5, 0)", "equivalent_wavevectors": 2, "frequency_cm-1": 64, "speed_km_per_s": 9.3, "lifetime_ps": 14, "percent_of_heat": 2.8}, {"branch": 4, "at": "q = (0, 1/5, 1/7)", "equivalent_wavevectors": 4, "frequency_cm-1": 103, "speed_km_per_s": 8.9, "lifetime_ps": 6.3, "percent_of_heat": 2.5}, {"branch": 2, "at": "q = (0, 1/5, 0)", "equivalent_wavevectors": 2, "frequency_cm-1": 42, "speed_km_per_s": 6.1, "lifetime_ps": 26, "percent_of_heat": 2.3}, {"branch": 2, "at": "q = (1/7, 0, 0)", "equivalent_wavevectors": 2, "frequency_cm-1": 45, "speed_km_per_s": 5.5, "lifetime_ps": 26, "percent_of_heat": 2.3}, {"branch": 2, "at": "q = (0, 1/5, 1/7)", "equivalent_wavevectors": 4, "frequency_cm-1": 69, "speed_km_per_s": 6.2, "lifetime_ps": 11, "percent_of_heat": 2.1}, {"branch": 2, "at": "q = (1/7, 0, −1/7)", "equivalent_wavevectors": 2, "frequency_cm-1": 68, "speed_km_per_s": 5.8, "lifetime_ps": 19, "percent_of_heat": 1.8}, {"branch": 2, "at": "q = (0, 0, 1/7)", "equivalent_wavevectors": 2, "frequency_cm-1": 52, "speed_km_per_s": 6.0, "lifetime_ps": 14, "percent_of_heat": 1.6}], "heat_capacity_weighted_anharmonic_linewidth_percent_of_frequency": 2.3, "cubic_forces_at_classical_thermal_displacements_percent_of_harmonic": 15, "four_phonon_percent_of_heat_carrying_phonons_scattering": 7, "tunnelling_percent_of_conductivity": 7}, "structure": {"cell": {"a": 5.876, "b": 9.774, "c": 5.597, "beta": 94.88}, "sites": [["Li", "8j", 0.1611, 0.1711, 0.6244], ["Ca", "4g", 0, 0.3221, 0], ["Mg", "2a", 0, 0, 0], ["Si", "4i", 0.3213, 0, 0.3674], ["N", "4i", 0.378, 0, 0.6873], ["N", "8j", 0.1776, 0.1442, 0.2521]], "relaxed_in": "r²SCAN", "starting_structure": "a calculated one from the Materials Project"}, "ground_state": {"method": "r²SCAN", "program": "dft", "energy_above_hull_meV_per_atom": 0, "magnetic_order": "none"}, "notes_on_the_results": {"notes": ["The direction of the lowest principal value lies 41° from a.", "The conductivity would be 18% higher without four-phonon scattering, and unchanged in the relaxation-time approximation.", "Our own correction for the longest sound waves, which phono3py's mesh samples poorly, gives 12% of the conductivity.", "The grains' walls are taken to scatter every phonon. The conductivity in grains includes 0.50 W/(m K) of tunnelling, which was calculated again with the walls' scattering added to the modes' widths. The values by axis within one grain include tunnelling.", "Tunnelling isn't calculated again for the mean values without four-phonon scattering and with one isotope of each element, but is held at 0.50 W/(m K).", "By the fitted force constants, the lowest optical mode at Γ is 64 cm⁻¹, with 68% of its kinetic energy on Mg and 13% on Li; and the lowest mode of the waves that double the cell, at q = (1/2, 1/2, 1/2), is 60 cm⁻¹, with 70% of its kinetic energy on Mg and 12% on N. A mode can be low because its atoms are heavy, so these shares needn't show which atom is held most loosely.", "A separate calculation of its harmonic spectrum, by frozen waves, found no imaginary mode at its own wavevectors."]}, "run_times": {"this_property": ["Drawing of randomly displaced supercells: 2 s on 4 vCPUs (AMD EPYC).", "r²SCAN single point, 32 runs: from 10 s (45 atoms, 6 k-points) to 19 s (45 atoms, 12 k-points) on 4 vCPUs (AMD EPYC), summing to 7.5 min.", "r²SCAN single point, 64 runs: from 6 s (75 atoms, 6 k-points) to 12 s (75 atoms, 9 k-points) on 16 vCPUs (AMD EPYC), summing to 9.2 min.", "r²SCAN DFPT permittivity and Born charges with their ground state (15 atoms, 60 k-points, further k-points of its own for the field's response): 10 s on 16 vCPUs (AMD EPYC).", "phono3py and FourPhonon, phonon Boltzmann transport with three-phonon scattering and randomly sampled four-phonon processes, after a fit of force constants to given forces (15 atoms, 490 three-phonon q-points): 7.0 min on 16 vCPUs (AMD EPYC).", "Together these used 4.9 vCPU-hours."]}}